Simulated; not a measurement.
{"fragment": "MoO2Br2", "formula": "MoO2Br2", "face": "β-Mo₂N(001)", "about": "Part of a network of reactions for the thermal atomic layer deposition of Mo2N on itself. The slab was cut from the crystal at rev-vdW-DF2's lattice (a = 4.244, c = 7.987 Å), and is 10.3 Å thick, with its lowest 67% of atoms held and Mo and N outermost. In rev-vdW-DF2 it had the lowest surface energy of 12 endings with the film's own formula, of 8 low-index faces that aren't polar, each in its smallest cell. In rev-vdW-DF2's tests of this slab with Cl, CO and an adatom, a finer k-mesh than the energies' moved an energy of adsorption by up to 0.03 eV (1.3%), a wider cell (where the site was the same) by 0.01 eV (0.4%), and more held layers by 0.01 eV (0.6%), where the percentages are of those energies' mean size. In rev-vdW-DF2 3.5% of the bulk crystal's phonon modes are imaginary, down to 125i cm⁻¹, so it may distort, though this slab didn't. By that functional's static energies this ending would take up more N wherever the film is stable, so a lone fragment here binds to a face that would probably be partly covered. Vibrations are taken on a rigid slab, so by the reduced mass the stretch of a bond to one of its N, other than H's, can be a quarter or more too low. The film is taken to be this form of the crystal, though it may grow in another, or be amorphous.", "method": "Plane-wave PAW DFT. rev-vdW-DF2 made the structures and vibrations, from starts that learned potentials proposed, and r²SCAN+rVV10, optB88-vdW and RPBE are single points on those structures. optB88-vdW is close kin to rev-vdW-DF2, so their agreement shows little, and RPBE has no dispersion, so it binds large fragments too weakly. A star marks what is adsorbed. Each fragment is alone in its cell on a clean face, where a film that grows is crowded and rough. Energies are electronic, with no zero-point energy unless they say so. The slab is Mo72N36, with its lowest 72 atoms held, in a cell of 1.08 nm² by 25 Å, with a dipole correction. Its k-mesh is 2×2 shifted for structures and 3×3 shifted for energies, which are extrapolated from a Gaussian smearing of 0.2 eV. Each energy had a search for lower electronic states. rev-vdW-DF2's also tested for a magnet, and the other methods have spin only where it found one. Free molecules and solids were relaxed in rev-vdW-DF2 too, in cells and meshes of their own, and each method has one cutoff for them and the slab. Atoms count as bonded within 1.22 times the sum of their covalent radii plus 0.1 Å, and hollows of different stacking aren't told apart. Wavenumbers are with the slab held still, so by the reduced mass the stretch of a bond to one of its atoms is too low, by up to about half where that atom is much the lighter.", "search": "The learned potential PET-MAD relaxed 112 starts, which were made by bringing the free molecule down onto the face, and as that could put its centre on the slab, 72 more that were docked. It then tried 96 changes to the lowest. Another learned potential relaxed 144 more starts. DFT relaxed 3 of the proposed structures. Its state came from none of those searches' starts, but from a second search or a saddle's descent.", "known_errors": ["Against 9 binding energies of H, O and small molecules on Ru, Rh and Ir, derived from measurements, the mean absolute error was 0.33 eV (29% of the mean size) in rev-vdW-DF2, 0.49 (43%) in r²SCAN+rVV10, 0.33 (29%) in optB88-vdW and 0.29 (25%) in RPBE. In rev-vdW-DF2, all of them were too strong. RPBE's error is mostly that of NH₃ and two alkanes, which it binds too weakly or not at all. In rev-vdW-DF2, 7 differences between them of over 0.2 eV (0.61 on average) were 25% off, and 100% had the right sign. So rev-vdW-DF2 missed our pass mark (0.2 eV and 25%, with differences under 50% off and 85% right in sign). Trends between faces are barely tested. No measured case had a halogen, a precursor or a large ligand, or was on Mo or a compound.", "In all 26 whole reactions that were checked against tabulated enthalpies (of metal halides, carbonyls and RuO₄), all four methods put the way from the gaseous precursor to the film too far uphill, by a mean 1.6 to 1.9 eV a molecule (47% to 57% of the mean size). Their spread doesn't show this error, and how it's shared among the steps is unknown.", "A random 75 early fragments were searched again, about three times as hard and from another seed. In rev-vdW-DF2 that found a state over 0.1 eV lower (3% of a mean formation energy) in 6 of them, by at most 0.8 eV. The larger ones among them had had about 50 to 65 starts on PET-MAD, where later ones have 112."], "first_starts_that_became_something_else_on_PET-MAD": {"MoO2Br* + Br*": 97, "MoO2* + 2 Br*": 3}, "adsorption_energy_eV": {"reaction": "MoO2Br2(g) → MoO2Br2*", "rev-vdW-DF2": -5.51, "r²SCAN+rVV10": -6.13, "optB88-vdW": -5.53, "RPBE": -3.61, "range": "2.52 eV, 49% of their mean size (0.62 eV without RPBE)", "signs": "agree"}, "formation_energy_eV": {"reaction": "Mo(solid) + 2 HBr(g) + 2 H2O(g) → MoO2Br2* + 3 H2(g)", "rev-vdW-DF2": -6.14, "r²SCAN+rVV10": -6.59, "optB88-vdW": -6.5, "RPBE": -4.49, "range": "2.10 eV, 35% of their mean size (0.45 eV without RPBE)", "signs": "agree"}, "desorption": {"about": "Whole, by detailed balance with an ideal gas, assuming that every collision sticks with no barrier, on 15 sites a nm². It may react sooner. The adsorbate's atoms vibrate harmonically on a rigid slab, with imaginary modes and those under 50 cm⁻¹ raised to that, which understates the entropy of what is loosely bound.", "°C": [200, 300, 400], "rev-vdW-DF2_zero_point_change_on_adsorbing_eV": 0.03, "free_energy_of_adsorption_at_10_Pa_eV": {"rev-vdW-DF2": [-4.01, -3.71, -3.41], "r²SCAN+rVV10": [-4.63, -4.33, -4.03], "optB88-vdW": [-4.03, -3.73, -3.43], "RPBE": [-2.12, -1.82, -1.52]}, "log10_rate_constant_per_s": {"rev-vdW-DF2": [-39.1, -29.0, -22.0], "r²SCAN+rVV10": [-45.7, -34.4, -26.6], "optB88-vdW": [-39.3, -29.2, -22.1], "RPBE": [-18.9, -12.3, -7.8], "range": [26.8, 22.1, 18.8], "range_without_RPBE": [6.6, 5.4, 4.6]}}, "in_rev-vdW-DF2": {"bonded": "Mo to 4 Mo; Br to 1 Mo (×2); O to 1 Mo (×2)", "bonds_to_the_slab_Å": {"Mo1–Mo(s)": [2.72, 2.77, 2.9, 2.99], "Br2–Mo(s)": [2.62], "Br3–Mo(s)": [2.62], "O4–Mo(s)": [2.0], "O5–Mo(s)": [1.98]}, "own_bonds_Å": {"Mo1–Br2": 2.69, "Mo1–Br3": 2.69, "Mo1–O4": 1.83, "Mo1–O5": 1.85}, "bader_charge_e": -1.5, "bader_charges_e": {"Mo1": 1.39, "Br2": -0.51, "Br3": -0.5, "O4": -0.93, "O5": -0.95}, "work_function_eV": {"clean": 4.15, "with_it": 4.65}, "d_band_centre_of_the_bonded_atoms_when_clean_eV": -0.3, "largest_move_of_a_slab_atom_Å": 0.14, "wavenumbers_cm-1": "59 74 89 103 130 139 168 171 235 243 320 414 461 669 697", "poses_and_their_eV_above_it_on_the_structures_mesh": [["Mo to 4 Mo; Br to 1 Mo (×2); O to 1 Mo (×2)", 0.0], ["Mo to 4 Mo; Br to 1 Mo (×2); O to 1 Mo (×2)", 0.67]], "structure_Å": "Mo1 0.00 0.00 1.74; Br2 -1.76 1.94 2.36; Br3 1.80 1.90 2.34; O4 -1.38 -1.20 1.76; O5 1.40 -1.20 1.82; Mo(s) -1.45 -1.30 -0.23; Mo(s) 1.52 1.63 -0.25; Mo(s) -1.40 1.63 -0.21; Mo(s) 1.48 -1.28 -0.15"}, "run_times": ["a search for a fragment's poses with the learned potential PET-MAD (113 atoms): 2,644 s on 16 vCPUs (Intel Xeon).", "relaxations with a learned potential, and not DFT (113 atoms): 32 s on one shared H100.", "rev-vdW-DF2 relaxation of a slab, 4 runs (108 to 113 atoms): 56 to 505 s each on 16 vCPUs (AMD EPYC, Intel Xeon).", "rev-vdW-DF2 single point on a slab, with a search for lower electronic states, 3 runs (108 to 113 atoms): 35 to 473 s each on 16 vCPUs (AMD EPYC, Intel Xeon).", "r²SCAN+rVV10 single point on a slab, with a search for lower electronic states, 2 runs (108 to 113 atoms): 321 to 332 s each on 16 vCPUs (AMD EPYC, Intel Xeon).", "optB88-vdW single point on a slab, with a search for lower electronic states, 2 runs (108 to 113 atoms): 219 to 247 s each on 16 vCPUs (Intel Xeon).", "RPBE single point on a slab, with a search for lower electronic states, 2 runs (108 to 113 atoms): 180 to 194 s each on 16 vCPUs (Intel Xeon).", "rev-vdW-DF2 force constants of an adsorbate by finite differences in the DFT code (113 atoms): 547 s on 16 vCPUs (AMD EPYC)."]}